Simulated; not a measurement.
{"formula": "Ca2Pd4AgSb3", "space_group": "P-4m2", "property": "electric field gradients and quadrupole couplings", "method": {"name": "r²SCAN", "program": "our DFT code", "known_error": "In our tests on 74 crystals, 83 quadrupole couplings of various elements lay typically 10% from the measured ones, and within 25% four times in five, though small ones can be far off."}, "notes": ["The gradients are for atoms at rest. Vzz is the tensor's principal value of largest size. A coupling is the size of eQVzz/h, for the isotope's tabulated quadrupole moment Q (Stone, IAEA, INDC(NDS)-0833, 2021). A site's number counts its element's sites in the structure's order.", "Spin–orbit coupling is left out, which can move the gradients at and beside Sb. In our tests it moved some heavy elements' by next to nothing, and Bi's in Bi₂Se₃ by over half."], "caution": "Some of these results are doubtful; see the notes after them.", "structure": {"cell": {"a": 4.48, "c": 10.876}, "sites": [["Ca", "2g", 0, 0.5, 0.2492], ["Pd", "1a", 0, 0, 0], ["Pd", "1b", 0.5, 0.5, 0], ["Pd", "2g", 0, 0.5, 0.6339], ["Ag", "1c", 0.5, 0.5, 0.5], ["Sb", "1d", 0, 0, 0.5], ["Sb", "2g", 0, 0.5, 0.8675]], "relaxed_in": "r²SCAN", "starting_structure": "a calculated one from the Alexandria database"}, "values": {"sites": {"Ca": {"Vzz_1e21_V_per_m2": 0.52, "asymmetry": 0.08, "isotope": "43Ca", "quadrupole_coupling_size_MHz": 0.513, "highest_NQR_line_MHz": 0.11}, "Pd1": {"Vzz_1e21_V_per_m2": 1.46, "asymmetry": 0.0, "isotope": "105Pd", "quadrupole_coupling_size_MHz": 23.3, "highest_NQR_line_MHz": 6.99}, "Pd2": {"Vzz_1e21_V_per_m2": 2.27, "asymmetry": 0.0, "isotope": "105Pd", "quadrupole_coupling_size_MHz": 36.3, "highest_NQR_line_MHz": 10.9}, "Pd3": {"Vzz_1e21_V_per_m2": 4.65, "asymmetry": 0.17, "isotope": "105Pd", "quadrupole_coupling_size_MHz": 74.2, "highest_NQR_line_MHz": 22.1}, "Ag": {"Vzz_1e21_V_per_m2": 4.94, "asymmetry": 0.0}, "Sb1": {"Vzz_1e21_V_per_m2": -1.54, "asymmetry": 0.0, "Vzz_axis": "along c", "isotope": "121Sb", "quadrupole_coupling_size_MHz": 20.2, "highest_NQR_line_MHz": 6.07}, "Sb2": {"Vzz_1e21_V_per_m2": 2.15, "asymmetry": 0.5, "Vzz_axis": "at right angles to c", "isotope": "121Sb", "quadrupole_coupling_size_MHz": 28.2, "highest_NQR_line_MHz": 8.11}}}, "ground_state": {"method": "r²SCAN", "program": "our DFT code", "energy_above_hull_meV_per_atom": 43, "magnetic_order": "none"}, "notes_on_the_results": {"notes": ["At Sb1, a coarser mesh of k-points changes the gradient by 6%.", "At Sb2, a coarser mesh of k-points changes the gradient by 7%.", "By Löwdin's projections, Sb1's p orbital along the axis of Vzz holds 1.25 electrons, and the two across it 1.26 each on average; Sb2's p orbital along the axis of Vzz holds 1.24 electrons, and the two across it 1.22 each on average. These counts move charge from anions to cations, so they compare only between sites with like neighbours, and to about 0.03 electron. In our tests an imbalance of under 0.2 electron followed the gradient poorly.", "The gradient at Pd1, Pd2 and Pd3 is what is left of large parts that cancel. In our repeats of gradients over 0.3 × 10²¹ V/m² that passed our other checks, our DFT code's and VASP's sizes differed by over a quarter at 3 of 36 sites of Pd and 12 of 55 of Pt.", "At Ca, Pd1, Pd2, Pd3 and Ag, a coarser mesh of k-points may change the gradient by up to a quarter, or by 0.04 × 10²¹ V/m² where it is small."]}, "run_times": {"this_property": ["Our DFT code, r²SCAN single point with electric field gradients (10 atoms, 1,800 k-points): 30 s on 16 vCPUs (AMD EPYC).", "Our DFT code, r²SCAN single point with electric field gradients (10 atoms, 784 k-points): 55 s on 4 vCPUs (AMD EPYC).", "Our DFT code, r²SCAN single point (10 atoms, 384 k-points): 41 s on 4 vCPUs (AMD EPYC).", "Together these used 14 vCPU-minutes."]}}